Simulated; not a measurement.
{"formula": "BeSnAs2", "space_group": "I-42d", "property": "point defect", "of": {"defect": "C on As's site"}, "method": {"name": "HSE06 supercell at one k-point, with the atoms held where r²SCAN left them after a search in PBEsol, and corrected for its size", "program": "VASP 6.6.1, with our DFT code for the band gap and the permittivities, and pydefect 0.10.1 for the correction", "known_error": "Only two deep acceptors' levels were checked, which were 0.06 and 0.13 eV deeper than measured."}, "notes": ["Charges from +1 to −1 were calculated, in a supercell of 48 atoms whose images lie 10.5 Å apart. There, at one mean-value k-point, away from Γ, VASP relaxed seven defect structures with PBEsol, and then, with r²SCAN, the best at each charge that the defect held. A relaxation stops, often at its first step in the second functional, once it is predicted to gain under 4 meV more in the first or 8 meV in the second, and that gain is counted. One that runs out of steps may have up to 50 meV left. The size correction (after Kumagai and Oba) uses a static permittivity of 13.2 to 13.3 by axis.", "Only the nearest neighbours are listed, so longer bonds may be left out.", "A shallow level's depth isn't the hybrid's own, since the model takes its mass and permittivity from the study in r²SCAN.", "The remaining notes are on the crystal's structure and ground state.", "With spin–orbit coupling a gap in r²SCAN is usually too narrow, so it needn't be nearer the real one than the gap without."], "structure": {"cell": {"a": 5.613, "c": 11.295}, "sites": [["Be", "4a", 0, 0, 0], ["Sn", "4b", 0, 0, 0.5], ["As", "8d", 0.1974, 0.25, 0.125]], "relaxed_in": "r²SCAN", "starting_structure": "a calculated one from the Materials Project"}, "values": {"host_band_gap_eV": 1.33, "stable_charges": [0, -1], "transition_levels": [{"charges": "0/-1", "above_valence_band_eV": 0.03, "below_conduction_band_eV": 1.31, "kind": "shallow acceptor"}]}, "ground_state": {"method": "r²SCAN", "program": "our DFT code", "energy_above_hull_meV_per_atom": 0, "magnetic_order": "none"}, "notes_on_the_results": {"notes": ["VASP then ran HSE06 on two of the defect's structures and on the perfect cell, with the atoms held. Those are the states that were stable in r²SCAN or might become so, and the hybrid hasn't tested any other charge. The valence-band top is the perfect cell's highest level, moved by r²SCAN's step from its k-point to the true top, and the gap of 1.3 eV is HSE06's by our DFT code. These values leave out spin–orbit coupling, which narrows the ground state's gap by 0.11 eV.", "As the Fermi level rises through the gap, the defect's charge goes from 0 to −1. (0/−1) is shallow: no deeper state of its hole was found, and a hydrogen-like model with a calculated band mass of 0.38 free-electron masses binds it by roughly 0.029 eV. No positive state was found to be stable in the gap.", "Counting from the valence-band top, the study from r²SCAN's energies, in the same gap, has (0/−1) shallow, about 0.029 eV from the valence-band top by a hydrogen-like model.", "At a charge of −1, it has 2 Be at 1.83 Å and 2 Sn at 2.21 Å, where As had 2 Be at 2.28 Å and 2 Sn at 2.62 Å.", "The remaining notes are on the crystal's structure and ground state.", "At its size, the gap in r²SCAN is typically 20 to 40% too narrow, by our tests, and can be under half the real one."]}, "run_times": {"this_property": ["Our DFT code, r²SCAN single point (8 atoms, 75 k-points): 9 s on 4 vCPUs (Intel Xeon Platinum 8375C).", "Our DFT code, HSE06 single point with band energies, 2 runs (8 atoms, 75 k-points, bands at 1 k-point): 29 s each on 16 vCPUs.", "Our DFT code, r²SCAN single point with band energies (8 atoms, 5×5×5 k-mesh, bands at 4 k-points): 6 s on 4 vCPUs (AMD EPYC).", "Our DFT code, r²SCAN DFPT Γ-point phonons, permittivity and Born charges with their ground state (8 atoms, 147 k-points, 8×8×8 k-mesh for the density and further k-points of its own for the field's response): 5.8 min on 4 vCPUs (Intel Xeon Platinum 8375C).", "pydefect, finite-size charge corrections, 7 runs: 2 to 3 s each on 4 vCPUs (AMD EPYC), summing to 15 s.", "Its runs, timed or not, include those on the perfect crystal, and the semilocal search for the defect's structures."]}}